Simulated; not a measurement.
{"formula": "GeSe1.938O0.062", "space_group": "I-42d", "property": "random alloy", "of": {"alloy": "Ge(Se1-xOx)2", "x": 0.031}, "method": {"name": "r²SCAN+rVV10 on a special quasirandom cell of 96 atoms, at 0 K and without the entropy of mixing; the gap is HSE06's without spin–orbit coupling, self-consistent on one k-point, plus what a dense mesh adds in the end members, and with degenerate band edges averaged", "program": "The DFT code, and icet 4.0 for the arrangement", "known_error": "In our tests on 150 semiconductors to which it gave 1 to 4 eV, HSE06 missed the measured gap by 0.3 eV on average, and was up to about 1 eV too narrow in ionic ones."}, "notes": ["In our tests two codes' mixing energies differed by up to 1.3 meV per atom, which here would be 0.06 eV in the interaction parameter.", "The cell holds only 2 O atoms, so it is a rough stand-in for a random alloy.", "The distances are means over each shared site's 2 nearest atoms.", "The formation energy is relative to diamond Ge, trigonal Se and O₂ molecules.", "Coordinates of k are in the reciprocal axes of the conventional cell."], "values": {"band_gap_eV": 2.42, "band_gap_with_spin_orbit_eV": 2.37, "gap_type": "indirect", "valence_top_at": "Γ", "conduction_bottom_at": "near k = (0, 0, 0.97)", "least_direct_gap_eV": 2.71, "gaps_to_the_conduction_edge_at_other_points_eV": {"zone-boundary point k = (0.5, 0.5, 0)": 2.77}, "bowing_at_this_x_eV": null, "end_members_gaps_in_this_structure_eV": {"GeSe2": 2.37}, "mixing_energy_meV_per_atom": 11.5, "interaction_parameter_eV_per_shared_site": 0.572, "formation_energy_eV_per_atom": -0.336, "density_g_per_cm3": 4.69, "volume_Å3_per_atom": 26.74, "volume_above_vegards_law_percent": 0.7, "mean_nearest_neighbour_distances_Å": {"Ge–Se": 2.37, "Ge–O": 1.79}}, "structure": {"cell": {"a": 5.805, "c": 9.521}, "sites": [["Ge", "4a", 0, 0, 0], [{"Se": 0.969, "O": 0.031}, "8d", 0.2425, 0.25, 0.125]], "relaxed_in": "r²SCAN+rVV10", "starting_structure": "one between the relaxed GeSe2 and GeO2, both begun in the structure of GeSe2, which is a calculated one from the Materials Project"}, "ground_state": {"method": "r²SCAN+rVV10", "program": "dft", "energy_above_hull_meV_per_atom": 15}, "notes_on_the_results": {"notes": ["The gap with spin–orbit coupling is HSE06's, less the 0.05 eV that the coupling takes from r²SCAN+rVV10's gap in this cell.", "The bowing has no value, since the end members' structures differ too much. Taken as they stand, the gaps would give 5.61 eV.", "That figure is of the gap from Γ to near k = (0, 0, 0.97), which is 2.37 eV in GeSe2 and 9.41 in GeO2.", "In the form that it relaxes to, GeO2 has a gap of 5.79 eV.", "GeO2 keeps this space group, but differs much from GeSe2 in its atoms' places or its cell's shape, and the mixing energy and Vegard's law are taken from that form.", "Among measured and predicted phases the hull is of GeSe2 (I-42d) and GeO2 (P4_2/mnm), and lies 3 meV per atom below those end members.", "The structure is the supercell's average, in GeSe2's symmetry, and the atoms lie up to 0.70 Å from its sites. A learned potential took the relaxation's first steps, and DFT finished it."]}, "run_times": {"this_property": ["r²SCAN+rVV10 single point, 2 runs (6 atoms): 11 s (75 k-points, spin-polarised) and 11 s (245 k-points) on 4 vCPUs (Intel Xeon 6975P-C).", "r²SCAN+rVV10 relaxation (6 atoms, 75 k-points, 7 steps): 14 s on 4 vCPUs (Intel Xeon Platinum 8488C).", "r²SCAN+rVV10 single point with band energies, 3 runs (6 atoms, 75 k-points): from 5 s (bands at 6 k-points) to 13 s (bands at 29 k-points) on 4 vCPUs (Intel Xeon), summing to 28 s.", "The learned potential PET-MAD, first guess at the structure, which DFT may not use (6 atoms): 13 s on 4 vCPUs (AMD EPYC).", "r²SCAN+rVV10 single point, 5 runs (6 atoms): from 6 s (432 k-points) to 14 s (5×5×5 k-mesh, spin-polarised) on 4 vCPUs, summing to 49 s.", "r²SCAN+rVV10 relaxation, 3 runs (6 atoms): from 6 s (75 k-points, 2 steps) to 23 s (5×5×5 k-mesh, 9 steps) on 4 vCPUs (Intel Xeon), summing to 40 s.", "r²SCAN+rVV10 relaxation (96 atoms, 2×2×2 k-mesh, 7 steps): 5.6 min on 16 vCPUs (AMD EPYC).", "r²SCAN+rVV10 single point with band energies, 4 runs (6 atoms): from 8 s (5×5×5 k-mesh, bands at 9 k-points) to 10 s (16 k-points, bands at 6 k-points) on 4 vCPUs (Intel Xeon), summing to 37 s.", "r²SCAN+rVV10 single point with band energies (96 atoms, 1 k-point, bands at 11 k-points): 3.6 min on 16 vCPUs (Intel Xeon).", "The learned potential PET-MAD, relaxations of the shaken end members, with the choice of their supercell (96 atoms): 70 s on 4 vCPUs (AMD EPYC).", "HSE06 single point with band energies, 4 runs (6 atoms, bands at 6 k-points): from 17 s to 34 s (both of those: 75 k-points) on 16 vCPUs (Intel Xeon), summing to 96 s.", "icet and the learned potential PET-MAD, search for a special quasirandom structure, and its relaxation to start DFT from (96 atoms): 78 s on 4 vCPUs (AMD EPYC).", "r²SCAN+rVV10+SOC single point with band energies, 2 runs (6 atoms, 16 k-points, bands at 6 k-points): 18 to 26 s each on 4 vCPUs (Intel Xeon).", "r²SCAN+rVV10+SOC single point with band energies (96 atoms, 1 k-point, bands at 2 k-points): 7.3 min on 16 vCPUs (Intel Xeon).", "HSE06 single point with unfolded bands (96 atoms, 1 k-point, bands at 5 k-points): 2.2 h on 32 vCPUs (Intel Xeon).", "Together these used 76 vCPU-hours.", "Its runs, timed or not, include those on its pure end members."]}}